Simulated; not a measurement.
{"film": "Mo", "face": "Mo(110)", "precursor": "Mo(CH2CHCH2)Cp(CO)2", "co_reactants": ["O2", "CH3OH"], "abbreviations": {"CpH": "cyclopentadiene, C5H6", "Cp": "cyclopentadienyl, C5H5"}, "about": "A calculated cycle of thermal atomic layer deposition (ALD), in growth on one face of the film itself, so it says nothing of nucleation on another material. Its values are calculated, and use a measurement only where they say so. The precursor and the process may never have been tried, and volatility wasn't calculated. * marks an adsorbed species, (g) a gas and (s) a solid. Formulas show which atoms are joined, and no multiple bonds.", "caveat": "In rev-vdW-DF2's tests of this slab with Cl, CO and an adatom, a finer k-mesh than the energies' moved an energy of adsorption by up to 0.03 eV (1.5%), a wider cell (where the site was the same) by 0.02 eV (0.8%), and more held layers by 0.02 eV (0.9%), where the percentages are of those energies' mean size. ", "series": ["Thermal ALD on Mo(110) with O2 and then CH3OH, in which the metal's precursor changes", "Thermal ALD on Mo(110) from Mo(CH2CHCH2)Cp(CO)2, in which the co-reactant changes", "Thermal ALD from Mo(CH2CHCH2)Cp(CO)2 and O2 and then CH3OH, in which the film or its face changes"], "conditions": "Mo(CH2CHCH2)Cp(CO)2 at 10 Pa for 2 s, then O2 at 100 Pa for 10 s, then CH3OH at 100 Pa for 10 s, each followed by 5 s in vacuum.", "method": {"slab": "The slab was cut from the crystal at rev-vdW-DF2's lattice (a = 3.149 Å), and is 6.7 Å thick, with its lowest 50% of atoms held.", "dft": "Plane-wave PAW DFT in our DFT code. Each adsorbed fragment and each step was calculated alone on a slab about 11 to 14 Å wide. Learned potentials proposed poses and paths, and rev-vdW-DF2 gave the structures and the adsorbates' harmonic vibrations. r²SCAN+rVV10, optB88-vdW and RPBE are single points on those. optB88-vdW is close kin to rev-vdW-DF2, so their agreement shows little. RPBE has no dispersion, and can leave a molecule unbound on those structures, which acts as a false barrier to its landing, so its kinetics means little for bulky precursors.", "network": "The steps were listed by rule: the loss of each ligand, the scissions of small fragments, chosen transfers of H and of ligands, and the ways to volatile products. A step outside that list may be faster. A metal complex or silane that any of our cycles doses is taken only in the pose in which it lands, even where a step makes it on the face. Some have a form that is lower by 0.2 to about 2 eV, so such a step can be far too slow. A larger ligand breaks down only by the one or two routes that a rough search with the learned potential PET-MAD found easiest, and takes H in one order. That choice matters: for one Ru precursor, adding other cycles' carbon fragments cut the growth 7 to 600 times, and the precursor's own deposition thousands of times.", "rates": "Harmonic transition-state theory, on the adsorbates' own modes less a saddle's lowest, with those under 50 cm⁻¹ raised to that, and ideal gases with their full entropy. There's no tunnelling, and equivalent paths count once. Diffusion and a molecule's landing in its adsorbed state are assumed to have no barrier. An atom joins or leaves a solid, with no barrier, as a bare adatom. On a flat face a lone one usually lies well above the solid, so the last ligand may leave more easily at a real step or island. A metal atom can also do so with one of the face's O, as at a kink, and in a further run with one halogen. Either can give etching, which may or may not be real. Where DFT's layers of a compound film's own elements, or of Al or Zn, gather into islands, atoms also pass straight between those and the solids, which can speed etching as well as growth, though a step's values are a lone adatom's. Other atoms first have to leave theirs.", "simulation": "Our own mean-field rate equations, with 15 sites a nm² and nothing fitted to measurements, ran from the clean face for up to 100 cycles. Residues can go on building up for thousands, so even a growth that isn't marked as still changing may later fall, or stop. By-products never return, one with a metal, Si or B but no C or H leaves no faster than its vapour pressure in that functional allows (where it isn't also a reactant, and the calculated solids and 100 Pa of O2 can make it up; RPBE's is often many powers of ten above the others', and can give false etching), and the face keeps its structure. In a cycle, residues stay on top and block the face, and a solid that their chemical potentials favour is only noted. The precursor was also run by itself, on the steps that all its cycles on this face share, and once more with its metal's carbides, nitrides, oxides and phosphides free to grow and one atomic layer of the film within reach. Any carbon of its own can also become graphite, with no barrier, in a third such run, and in no other. In those three its own O, and its N except on a nitride, are crowded as its other fragments are. No other solid has a surface of its own, so the model can miss the growth of an oxide that ends a real window. The cycles ended sooner only where they repeated exactly, or were very slow to integrate. Any others are marked as still changing if their deposit varied by over 5% plus 0.005 atoms a nm² in the last 30, unless they swing. A swing's mean can depend on the time steps. Bare foreign adatoms that are under 1e-20 a site name no solid, unless the face also holds islands of them, or bare carbon chains.", "crowding": "A fragment's binding weakens as in DFT's layers of it, or of one with the same two or more atoms other than H, and steeply beyond the densest, which a small cell can make too sharp for a large ligand. Any other, and NH3, is raised by the layer's spreading pressure times its van der Waals footprint, and if it's volatile by at most its binding. Any attraction in DFT's layers is left out, unless single atoms gather into islands. A gas with a calculated vapour pressure counts as volatile above 1e-4 Pa, a sharp switch that can itself start or stop the growth. Only this cycle's own layers lend their curves, so another cycle on this face may crowd the same fragment differently. A molecule that may lie on top of the layer takes almost no room, so one that evaporates slowly can pile up past a layer. A metal complex's saddle is raised as its reactants are, and any other by the mean of its two sides. There are no hydrogen bonds between unlike species, so NH3 and H2O are hindered too much. In 5678 of our rev-vdW-DF2 calculations of a fragment or a saddle in a layer of another, made after this rule was chosen, the mean rise was 0.52 eV, and 0.80 eV by this rule, whose mean error was 0.50 eV (77% of the rises' mean size). 40% of those layers were of O, CO, Cl or F, and 75% on pure metals. A full layer can jam, since a step's products need their whole size in it, which can give a false lack of growth. Growth can be very sensitive to those sizes: making one residue 7% smaller cut one cycle's a hundredfold, and giving fragments that differ only in H their own sizes, in place of one, moved some onsets by over 200 K, in several functionals alike. The model also assumes that H crowds only H, that bare metal atoms crowd only each other, that a co-reactant's own O, N, halogen, Si, B, Al or Zn species crowd only each other (but for O beside a halide or oxide precursor), and that all the rest crowd each other. In DFT's layers those groups do crowd each other. The assumption stands in for a real layer's defects and for reactions on top of it, so the groups' amounts can add up to more than a real face holds. One further run has a single group. Where a layer was calculated in two cells, and its lone fragment binds more strongly in the wider one than in the narrower, that gain is left out, as is any smaller repulsion."}, "checks_against_measurements": ["This model missed our pass mark against published processes (70% of each outcome right, and temperatures within 50 K, better than guessing their median and 75% in order). So did an earlier version, whose cases guided its changes. It ran at its own doses, on flat faces, and is fitted to no case, but wasn't built blind to any. Growth counted, self-limited or not, at any temperature that the paper tried, unless one foreign solid stayed favoured. The figures are rev-vdW-DF2's. Its new cases are too few for a pass. Of 6 processes that grew the metal, it grew it in 3, but all of those are just old cases with one more dose. In 6 that grew an oxide or a nitride, it grew no metal, but nothing else either. For 7 precursors, its temperatures of decomposition were a mean 219 K from the published ones (42% of the absolute temperature; +162 K with its sign), or 120 K (23%; +40 K) if their carbon can become graphite, against 85 K for guessing their median. Many of the published ones are only upper bounds, and one is disputed. On the old cases, which are no test of the changes, it grew the metal in 19 of the 24 that did (RPBE in 4, and rev-vdW-DF2 in 2 if every adsorbate crowds every other), and wrongly in 3 of the 11 that didn't. It was off by 78 K (16%; +58 K) in 18 lowest reported temperatures of growth, against 47 K for guessing, and by 267 K (50%; +255 K) in 8 of decomposition, or 126 K (24%; +37 K) with graphite, against 86 K. Temperatures outside 50 to 650 °C count as those ends, and without graphite 9 of the 15 precursors didn't decompose below 650 °C. Most of the processes that grew the metal burn the ligands of Ru, Rh or Ir, and none confirms the model's growth from a chloride, or of a silicide or an aluminide.", "Against the tabulated enthalpies of 26 whole reactions of 12 precursors (halides, carbonyls and RuO₄), for each molecule of precursor, the mean absolute error was 1.57 eV (47% of the mean size) in rev-vdW-DF2, 1.59 (47%) in r²SCAN+rVV10, 1.94 (57%) in optB88-vdW and 1.76 (52%) in RPBE. Every one was too far uphill in every method, so the methods' spread doesn't show this error. VASP repeated three of them in all but RPBE, and was a further 0.05 to 0.36 eV uphill (2% to 13% of the error). In rev-vdW-DF2, 93 differences between them of over 0.3 eV (5.1 on average) were 15% off, and 95% had the right sign. So rev-vdW-DF2 missed our pass mark (0.5 eV and 15%). For 3 that burn two precursors' ligands, the mean absolute error was 5.53 eV (8.9% of the mean size) in rev-vdW-DF2, 4.46 (7.1%) in r²SCAN+rVV10, 5.67 (9.1%) in optB88-vdW and 4.88 (7.8%) in RPBE. So rev-vdW-DF2 missed our pass mark (the same).", "Against 15 barriers of small molecules on Ru, Rh, Ir and NiAl, derived from measurements (three are those of functionals that match molecular beams, one of them RPBE), the mean absolute error was 0.41 eV (46% of the mean size) in rev-vdW-DF2, 0.50 (55%) in r²SCAN+rVV10, 0.35 (39%) in optB88-vdW and 0.16 (18%) in RPBE. On average rev-vdW-DF2 put the 7 from the gas 0.56 eV (77%) too low, the 5 splittings on the surface 0.29 eV (31%) too low and the 3 recombinations 0.28 eV (22%) too high. In rev-vdW-DF2, 29 differences between them of over 0.2 eV (0.87 on average) were 58% off, and 86% had the right sign. So rev-vdW-DF2 missed our pass mark (0.2 eV and 25%, with differences under 50% off and 85% right in sign). RPBE met it. Trends between faces are barely tested. No measured case had a halogen, a precursor or a large ligand, or was on Mo or a silicide.", "Against 9 binding energies of H, O and small molecules on Ru, Rh and Ir, derived from measurements, the mean absolute error was 0.33 eV (29% of the mean size) in rev-vdW-DF2, 0.49 (43%) in r²SCAN+rVV10, 0.33 (29%) in optB88-vdW and 0.29 (25%) in RPBE. In rev-vdW-DF2, all of them were too strong. RPBE's error is mostly that of NH₃ and two alkanes, which it binds too weakly or not at all. In rev-vdW-DF2, 7 differences between them of over 0.2 eV (0.61 on average) were 25% off, and 100% had the right sign. So rev-vdW-DF2 missed our pass mark (0.2 eV and 25%, with differences under 50% off and 85% right in sign). Trends between faces are barely tested. No measured case had a halogen, a precursor or a large ligand, or was on Mo or a compound."], "this_network": {"fragments": 95, "steps": {"with a saddle": 170, "with no saddle on their lowest proposed path": 2, "with an estimated top": 8}, "layers": 13}, "how_steps_are_given": "Each functional's list is the reaction energy and the barrier (electronic, in eV), and log10 of the rate constant per second at 200, 300 and 400 °C. All are for the bare face, and count from reactants that lie apart, so crowding changes them. A rate is the constant times each reactant's coverage, and a landing's is for one site at its dose's pressure. The bonds and the prefactor are rev-vdW-DF2's, and the prefactor goes with the electronic barrier at 300 °C. The lists of fastest steps rank only scissions, chosen transfers and desorption, and not additions or most other reverse steps, which may be faster.", "cycle": {"simulation": "rev-vdW-DF2's at 275 °C", "outcome": "self-limited growth", "its last cycle's balance for each Mo atom, to two figures, without traces but with side reactions, which an endless supply of gas can make huge": "Mo(CH2CHCH2)Cp(CO)2(g) + 8300 CH3OH(g) + 79 O2(g) → Mo(s) + 150 CO2(g) + 8100 CO(g) + 16000 H2(g)", "route": "One closed route along that cycle's net flows, for one unit of Mo. Others run beside it, so its net reaction needn't be the balance. On balance this route takes up no CH3OH.", "net": {"reaction": "Mo(CH2CHCH2)Cp(CO)2(g) + 9 O2(g) → Mo(s) + 10 CO2(g) + 5 H2(g)", "electronic energy, and free energy at 200, 300 and 400 °C with each gas at 1 bar, in eV": {"rev-vdW-DF2": [-36.32, -39.47, -40.0, -40.55], "r²SCAN+rVV10": [-35.57, -38.73, -39.26, -39.8], "optB88-vdW": [-36.43, -39.58, -40.12, -40.66], "RPBE": [-36.02, -39.18, -39.71, -40.25]}, "agreement": "The functionals agree on the sign at 300 °C, where they differ by up to 0.86 eV, or 2% of its mean size.", "by_other_methods": {"about": "Enthalpy at 298 K, partly from measurement. The gases and the solid's free atoms are in each method, in Gaussians, with rev-vdW-DF2's vibrations. The atoms condense by their elements' measured enthalpies of sublimation (CRC Handbook, 2000), and a compound forms from its elements in rev-vdW-DF2. It has no spin–orbit coupling, whose lowering of a heavy atom would put deposition further downhill. No rate or simulation uses it. Against the tabulated enthalpies of 12 reductions of gaseous halides and oxides by H₂, the mean absolute error was 0.46 eV (20% of the mean size) in ωB97M-V, 0.55 (23%) in ωB97M(2) and 0.35 (15%) in CCSD(T). So ωB97M-V missed our pass mark (0.5 eV and 15%). On the 26 reactions by which the slabs' methods were checked, the mean absolute error was 0.72 eV (21% of the mean size) in ωB97M-V, 0.85 (25%) in ωB97M(2) and 0.32 (9.4%) in CCSD(T). On the 3 that burn ligands, the mean absolute error was 1.68 eV (2.7% of the mean size) in ωB97M-V, 1.68 (2.7%) in ωB97M(2) and 0.32 (2.1%) in CCSD(T) (on the 1 that gave a value). No scored case had Rh or Ir.", "enthalpy_at_25_°C_eV": {"CCSD(T)": -39.0, "ωB97M-V": -38.75, "ωB97M(2)": -38.36}}}, "doses": [{"dose": "Mo(CH2CHCH2)Cp(CO)2", "sum": "Mo(CH2CHCH2)Cp(CO)2(g) → MoCp(CO)2* + 5/2 H2(g) + C2* + C*", "steps": [{"step": "Mo(CH2CHCH2)Cp(CO)2(g) → Mo(CH2CHCH2)Cp(CO)2*", "rev-vdW-DF2": [-5.17, 0.0, 3.7, 3.7, 3.6], "r²SCAN+rVV10": [-5.74, 0.0, 3.7, 3.7, 3.6], "optB88-vdW": [-4.85, 0.0, 3.7, 3.7, 3.6], "RPBE": [-2.33, 0.0, 3.7, 3.7, 3.6]}, {"step": "Mo(CH2CHCH2)Cp(CO)2* → MoCp(CO)2* + CH2CHCH2*", "note": "Its top isn't a converged saddle, but is held where a learned potential's was.", "rev-vdW-DF2": [-1.34, 0.14, 11.3, 11.6, 11.8], "r²SCAN+rVV10": [-1.46, 0.15, 11.2, 11.5, 11.7], "optB88-vdW": [-1.33, 0.1, 11.7, 11.9, 12.1], "RPBE": [-1.49, 0.12, 11.5, 11.7, 11.9], "log10_prefactor": 12.8}, {"step": "CH2CHCH2* → CH2CHCH* + H*", "rev-vdW-DF2": [-0.37, 0.53, 9.2, 10.0, 10.6], "r²SCAN+rVV10": [-0.41, 0.58, 8.7, 9.6, 10.3], "optB88-vdW": [-0.37, 0.54, 9.1, 9.9, 10.5], "RPBE": [-0.35, 0.57, 8.9, 9.7, 10.4], "bonds_at_the_saddle": "C–H 1.76 Å", "log10_prefactor": 14.7}, {"step": "CH2CHCH* → CHCHCH* + H*", "rev-vdW-DF2": [-0.43, 0.39, 10.3, 10.8, 11.2], "r²SCAN+rVV10": [-0.51, 0.4, 10.2, 10.7, 11.1], "optB88-vdW": [-0.37, 0.41, 10.0, 10.6, 11.0], "RPBE": [-0.35, 0.4, 10.1, 10.7, 11.1], "bonds_at_the_saddle": "C–H 1.53 Å", "log10_prefactor": 14.2}, {"step": "CHCHCH* → C2H2* + CH*", "rev-vdW-DF2": [-1.16, 0.17, 11.2, 11.5, 11.7], "r²SCAN+rVV10": [-1.32, 0.15, 11.5, 11.8, 11.9], "optB88-vdW": [-1.18, 0.18, 11.1, 11.5, 11.7], "RPBE": [-1.22, 0.16, 11.4, 11.6, 11.9], "bonds_at_the_saddle": "C–C 1.84 Å", "log10_prefactor": 13.1}, {"step": "C2H2* → CHC* + H*", "rev-vdW-DF2": [-0.03, 1.07, 3.5, 5.3, 6.5], "r²SCAN+rVV10": [-0.08, 1.12, 3.0, 4.8, 6.1], "optB88-vdW": [-0.01, 1.1, 3.2, 5.0, 6.3], "RPBE": [0.01, 1.12, 3.0, 4.9, 6.2], "bonds_at_the_saddle": "C–H 1.69 Å", "log10_prefactor": 14.7}, {"step": "CHC* → C2* + H*", "rev-vdW-DF2": [-0.15, 1.0, 3.8, 5.5, 6.6], "r²SCAN+rVV10": [-0.21, 1.02, 3.6, 5.3, 6.5], "optB88-vdW": [-0.14, 1.05, 3.3, 5.1, 6.3], "RPBE": [-0.1, 1.05, 3.3, 5.0, 6.3], "bonds_at_the_saddle": "C–H 1.39 Å", "log10_prefactor": 14.3}, {"step": "CH* → C* + H*", "rev-vdW-DF2": [-0.01, 1.11, 2.3, 4.2, 5.5], "r²SCAN+rVV10": [-0.03, 1.18, 1.5, 3.5, 4.9], "optB88-vdW": [0.04, 1.17, 1.6, 3.6, 5.0], "RPBE": [0.16, 1.24, 0.9, 3.0, 4.5], "bonds_at_the_saddle": "C–H 1.53 Å", "log10_prefactor": 13.9}, {"step": "2 H* → H2*, with no saddle by assumption", "times": "5/2", "note": "Many starts of H2* fell apart as they relaxed on the learned potential PET-MAD, so the simulation lets it split and rejoin with no saddle, beside any path that has one. DFT didn't test that.", "reaction_energy_eV": {"rev-vdW-DF2": 1.01, "r²SCAN+rVV10": 1.13, "optB88-vdW": 0.99, "RPBE": 0.95}}, {"step": "H2* → H2(g)", "times": "5/2", "rev-vdW-DF2": [0.4, 0.4, 10.5, 11.1, 11.6], "r²SCAN+rVV10": [0.49, 0.49, 9.5, 10.3, 10.9], "optB88-vdW": [0.35, 0.35, 11.0, 11.6, 11.9], "RPBE": [0.21, 0.21, 12.6, 12.8, 13.0], "log10_prefactor": 14.7}]}, {"dose": "O2", "sum": "MoCp(CO)2* + 9 O2(g) + 3 C2* + 2 C* + O* → MoO(Cp)* + 10 CO2(g)", "steps": [{"step": "MoCp(CO)2* → MoCp(CO)* + CO*", "rev-vdW-DF2": [0.77, 0.92, 3.3, 5.1, 6.3], "r²SCAN+rVV10": [0.76, 0.96, 2.9, 4.7, 5.9], "optB88-vdW": [0.88, 0.9, 3.5, 5.2, 6.4], "RPBE": [1.12, 1.12, 2.6, 4.5, 5.9], "bonds_at_the_saddle": "Mo–C 2.69 Å", "log10_prefactor": 13.1}, {"step": "MoCp(CO)* → Mo(Cp)* + CO*", "rev-vdW-DF2": [0.57, 1.07, 1.7, 3.9, 5.5], "r²SCAN+rVV10": [0.62, 1.15, 0.8, 3.2, 4.9], "optB88-vdW": [0.5, 0.87, 3.8, 5.7, 7.0], "RPBE": [0.38, 0.38, 9.1, 10.1, 10.7], "bonds_at_the_saddle": "Mo–C 3.48 Å", "log10_prefactor": 13.3}, {"step": "O2(g) → O2*", "times": "9", "rev-vdW-DF2": [-1.65, 0.0, 5.2, 5.1, 5.1], "r²SCAN+rVV10": [-1.42, 0.0, 5.2, 5.1, 5.1], "optB88-vdW": [-1.7, 0.0, 5.2, 5.1, 5.1], "RPBE": [-1.24, 0.0, 5.2, 5.1, 5.1]}, {"step": "O2* → 2 O*, with no saddle by assumption", "times": "9", "note": "Many starts of O2* fell apart as they relaxed on the learned potential PET-MAD, so the simulation lets it split and rejoin with no saddle, beside any path that has one. DFT didn't test that.", "reaction_energy_eV": {"rev-vdW-DF2": -6.85, "r²SCAN+rVV10": -7.38, "optB88-vdW": -6.89, "RPBE": -6.29}}, {"step": "Mo(Cp)* + O* → MoO(Cp)*", "rev-vdW-DF2": [0.11, 0.65, 5.6, 6.7, 7.6], "r²SCAN+rVV10": [0.08, 0.63, 5.7, 6.9, 7.7], "optB88-vdW": [0.06, 0.66, 5.5, 6.7, 7.5], "RPBE": [0.06, 0.74, 4.6, 5.9, 6.9], "bonds_at_the_saddle": "Mo–O 2.70 Å", "log10_prefactor": 12.4}, {"step": "C2* + O* → CCO*", "times": "3", "rev-vdW-DF2": [2.17, 2.7, -15.2, -10.2, -6.7], "r²SCAN+rVV10": [2.36, 2.87, -17.0, -11.7, -8.0], "optB88-vdW": [2.22, 2.74, -15.7, -10.6, -7.0], "RPBE": [1.98, 2.7, -15.2, -10.2, -6.7], "bonds_at_the_saddle": "C–O 1.58 Å", "log10_prefactor": 13.5}, {"step": "CCO* → CO* + C*", "times": "3", "rev-vdW-DF2": [-0.3, 0.84, 4.9, 6.4, 7.5], "r²SCAN+rVV10": [-0.37, 0.89, 4.4, 6.1, 7.2], "optB88-vdW": [-0.3, 0.79, 5.4, 6.9, 7.9], "RPBE": [-0.23, 0.64, 7.0, 8.2, 9.1], "bonds_at_the_saddle": "C–C 1.78 Å", "log10_prefactor": 13.9}, {"step": "C* + O* → CO*", "times": "5", "rev-vdW-DF2": [1.73, 2.56, -13.8, -9.0, -5.7], "r²SCAN+rVV10": [1.88, 2.79, -16.1, -11.0, -7.4], "optB88-vdW": [1.71, 2.54, -13.5, -8.8, -5.5], "RPBE": [1.4, 2.42, -12.3, -7.8, -4.7], "bonds_at_the_saddle": "C–O 1.88 Å", "log10_prefactor": 13.5}, {"step": "CO* + O* → CO2*", "times": "10", "rev-vdW-DF2": [1.47, 1.74, -5.9, -2.7, -0.4], "r²SCAN+rVV10": [1.56, 1.86, -7.2, -3.8, -1.3], "optB88-vdW": [1.51, 1.76, -6.1, -2.8, -0.5], "RPBE": [1.58, 1.77, -6.2, -2.9, -0.6], "bonds_at_the_saddle": "C–O 1.66 Å", "log10_prefactor": 12.6}, {"step": "CO2* → CO2(g)", "times": "10", "rev-vdW-DF2": [1.55, 1.55, 0.1, 3.0, 5.0], "r²SCAN+rVV10": [1.77, 1.77, -2.2, 1.0, 3.3], "optB88-vdW": [1.54, 1.54, 0.2, 3.1, 5.1], "RPBE": [0.58, 0.58, 10.5, 11.6, 12.3], "log10_prefactor": 16.7}]}, {"dose": "CH3OH", "sum": "MoO(Cp)* → Mo(s) + 5/2 H2(g) + 2 C2* + C* + O*", "steps": [{"step": "MoO(Cp)* → Mo(Cp)* + O*", "rev-vdW-DF2": [-0.11, 0.54, 7.0, 7.9, 8.6], "r²SCAN+rVV10": [-0.08, 0.56, 6.8, 7.8, 8.5], "optB88-vdW": [-0.06, 0.6, 6.4, 7.4, 8.2], "RPBE": [-0.06, 0.68, 5.5, 6.7, 7.6], "bonds_at_the_saddle": "Mo–O 2.70 Å", "log10_prefactor": 12.7}, {"step": "Mo(Cp)* → Mo* + (Cp)*", "rev-vdW-DF2": [-0.03, 0.15, 11.0, 11.3, 11.5], "r²SCAN+rVV10": [-0.05, 0.18, 10.7, 11.1, 11.3], "optB88-vdW": [-0.07, 0.11, 11.4, 11.7, 11.9], "RPBE": [-0.12, 0.11, 11.4, 11.6, 11.8], "bonds_at_the_saddle": "Mo–C 3.27 Å", "log10_prefactor": 12.6}, {"step": "(Cp)* → CHCHCHCHCH*", "rev-vdW-DF2": [-0.53, 0.63, 6.7, 7.8, 8.6], "r²SCAN+rVV10": [-0.61, 0.65, 6.6, 7.7, 8.5], "optB88-vdW": [-0.52, 0.66, 6.4, 7.6, 8.4], "RPBE": [-0.46, 0.69, 6.2, 7.4, 8.2], "bonds_at_the_saddle": "C–C 2.00 Å", "log10_prefactor": 13.4}, {"step": "CHCHCHCHCH* → CHCHCCHCH* + H*", "rev-vdW-DF2": [-0.44, 0.43, 10.5, 11.0, 11.4], "r²SCAN+rVV10": [-0.53, 0.4, 10.7, 11.2, 11.6], "optB88-vdW": [-0.42, 0.48, 9.9, 10.5, 11.0], "RPBE": [-0.38, 0.49, 9.8, 10.5, 10.9], "bonds_at_the_saddle": "C–H 1.54 Å", "log10_prefactor": 14.8}, {"step": "CHCHCCHCH* → CHCHCCH* + CH*", "rev-vdW-DF2": [-0.7, 0.56, 7.8, 8.7, 9.4], "r²SCAN+rVV10": [-0.83, 0.51, 8.3, 9.2, 9.8], "optB88-vdW": [-0.64, 0.67, 6.5, 7.7, 8.6], "RPBE": [-0.72, 0.61, 7.2, 8.2, 9.0], "bonds_at_the_saddle": "C–C 1.90 Å", "log10_prefactor": 13.6}, {"step": "CHCHCCH* → C2H2* + CHC*", "rev-vdW-DF2": [-0.95, 0.41, 8.9, 9.6, 10.1], "r²SCAN+rVV10": [-1.09, 0.4, 9.0, 9.7, 10.2], "optB88-vdW": [-0.95, 0.46, 8.4, 9.2, 9.8], "RPBE": [-0.97, 0.46, 8.4, 9.2, 9.8], "bonds_at_the_saddle": "C–C 1.85 Å", "log10_prefactor": 13.2}, {"step": "C2H2* → CHC* + H*", "values": "as above"}, {"step": "CHC* → C2* + H*", "times": "2", "values": "as above"}, {"step": "CH* → C* + H*", "values": "as above"}, {"step": "2 H* → H2*, with no saddle by assumption", "times": "5/2", "values": "as above"}, {"step": "H2* → H2(g)", "times": "5/2", "values": "as above"}, {"step": "Mo* → Mo(s)", "reaction_energy_eV": {"rev-vdW-DF2": -1.12, "r²SCAN+rVV10": -1.18, "optB88-vdW": -1.03, "RPBE": -0.99}}]}]}, "competing_reactions": {"fastest_steps_of_each_reactant_and_ligand": {"Mo(CH2CHCH2)Cp(CO)2*": [{"step": "Mo(CH2CHCH2)Cp(CO)2* → MoCp(CO)2* + CH2CHCH2*", "values": "as above"}, {"step": "Mo(CH2CHCH2)Cp(CO)2* → Mo(CH2CHCH)Cp(CO)2* + H*", "rev-vdW-DF2": [-1.14, 0.46, 9.8, 10.5, 11.0], "r²SCAN+rVV10": [-1.17, 0.46, 9.8, 10.5, 10.9], "optB88-vdW": [-1.14, 0.51, 9.3, 10.1, 10.6], "RPBE": [-1.17, 0.54, 9.0, 9.8, 10.4], "bonds_at_the_saddle": "C–H 1.59 Å", "log10_prefactor": 14.5}, {"step": "Mo(CH2CHCH2)Cp(CO)2* → Mo(CH2CHCH2)Cp(CO)* + CO*", "rev-vdW-DF2": [-0.02, 0.38, 8.9, 9.7, 10.2], "r²SCAN+rVV10": [-0.06, 0.42, 8.5, 9.3, 9.9], "optB88-vdW": [-0.1, 0.35, 9.3, 9.9, 10.4], "RPBE": [-0.27, 0.4, 8.7, 9.5, 10.0], "bonds_at_the_saddle": "Mo–C 2.74 Å", "log10_prefactor": 13.0}, {"step": "Mo(CH2CHCH2)Cp(CO)2* → Mo(CH2CHCH2)Cp(CO)2(g)", "rev-vdW-DF2": [5.17, 5.17, -35.8, -26.0, -19.1], "r²SCAN+rVV10": [5.74, 5.74, -41.9, -31.0, -23.4], "optB88-vdW": [4.85, 4.85, -32.4, -23.2, -16.7], "RPBE": [2.33, 2.33, -5.5, -1.0, 2.2], "log10_prefactor": 19.5}], "O2*": [{"step": "O2* → 2 O*", "rev-vdW-DF2": [-6.85, 0.08, 11.6, 11.7, 11.8], "r²SCAN+rVV10": [-7.38, 0.05, 11.9, 12.0, 12.1], "optB88-vdW": [-6.89, 0.08, 11.6, 11.8, 11.9], "RPBE": [-6.29, 0.14, 11.0, 11.2, 11.4], "bonds_at_the_saddle": "O–O 1.30 Å", "log10_prefactor": 12.4}, {"step": "O2* → O2(g)", "rev-vdW-DF2": [1.65, 1.65, -1.2, 1.7, 3.7], "r²SCAN+rVV10": [1.42, 1.42, 1.2, 3.7, 5.4], "optB88-vdW": [1.7, 1.7, -1.8, 1.2, 3.3], "RPBE": [1.24, 1.24, 3.1, 5.3, 6.8], "log10_prefactor": 16.2}], "CH3OH*": [{"step": "CH3OH* → CH3O* + H*", "rev-vdW-DF2": [-1.57, 0.25, 11.6, 11.7, 11.9], "r²SCAN+rVV10": [-1.69, 0.25, 11.5, 11.7, 11.8], "optB88-vdW": [-1.58, 0.28, 11.2, 11.4, 11.6], "RPBE": [-1.29, 0.41, 9.8, 10.3, 10.6], "bonds_at_the_saddle": "O–H 1.18 Å", "log10_prefactor": 13.9}, {"step": "CH3OH* → CH3OH(g)", "rev-vdW-DF2": [0.84, 0.84, 7.7, 9.1, 10.0], "r²SCAN+rVV10": [0.96, 0.96, 6.4, 8.0, 9.1], "optB88-vdW": [0.87, 0.87, 7.4, 8.8, 9.8], "RPBE": [0.27, 0.27, 13.0, 13.1, 13.1], "log10_prefactor": 16.5}, {"step": "CH3OH* → CH2OH* + H*", "rev-vdW-DF2": [-0.56, 0.69, 6.2, 7.2, 7.9], "r²SCAN+rVV10": [-0.66, 0.72, 6.0, 7.0, 7.7], "optB88-vdW": [-0.47, 0.78, 5.3, 6.4, 7.3], "RPBE": [-0.26, 0.91, 3.9, 5.3, 6.3], "bonds_at_the_saddle": "C–H 1.48 Å", "log10_prefactor": 13.3}], "CH2CHCH2*": [{"step": "CH2CHCH2* → CH2CHCH* + H*", "values": "as above"}, {"step": "CH2CHCH2* + O* → CH2CHCH* + OH*", "rev-vdW-DF2": [0.74, 1.36, -0.3, 2.0, 3.7], "r²SCAN+rVV10": [0.76, 1.41, -0.9, 1.5, 3.3], "optB88-vdW": [0.75, 1.43, -1.1, 1.4, 3.2], "RPBE": [0.76, 1.41, -0.9, 1.6, 3.3], "bonds_at_the_saddle": "C–H 1.55 Å, H–O 1.22 Å", "log10_prefactor": 14.0}], "(Cp)*": [{"step": "(Cp)* → CHCHCHCHCH*", "values": "as above"}, {"step": "(Cp)* → cyclo[CCHCHCHCH]* + H*", "rev-vdW-DF2": [-0.31, 0.75, 6.2, 7.3, 8.2], "r²SCAN+rVV10": [-0.41, 0.75, 6.2, 7.4, 8.2], "optB88-vdW": [-0.29, 0.8, 5.7, 6.9, 7.8], "RPBE": [-0.27, 0.78, 5.9, 7.1, 8.0], "bonds_at_the_saddle": "C–H 1.51 Å", "log10_prefactor": 14.0}, {"step": "(Cp)* + O* → cyclo[CCHCHCHCH]* + OH*", "rev-vdW-DF2": [0.81, 1.51, -2.2, 0.4, 2.3], "r²SCAN+rVV10": [0.76, 1.51, -2.2, 0.4, 2.3], "optB88-vdW": [0.82, 1.55, -2.6, 0.1, 2.0], "RPBE": [0.83, 1.5, -2.1, 0.5, 2.4], "bonds_at_the_saddle": "C–H 1.58 Å, H–O 1.16 Å", "log10_prefactor": 13.7}], "CO*": [{"step": "CO* → C* + O*", "rev-vdW-DF2": [-1.73, 0.83, 3.9, 5.4, 6.4], "r²SCAN+rVV10": [-1.88, 0.9, 3.1, 4.7, 5.8], "optB88-vdW": [-1.71, 0.82, 4.0, 5.4, 6.4], "RPBE": [-1.4, 1.03, 1.8, 3.6, 4.9], "bonds_at_the_saddle": "C–O 1.88 Å", "log10_prefactor": 12.7}, {"step": "CO* → CO(g)", "rev-vdW-DF2": [1.97, 1.97, -4.7, -1.1, 1.4], "r²SCAN+rVV10": [2.17, 2.17, -6.7, -2.8, -0.1], "optB88-vdW": [1.91, 1.91, -4.0, -0.5, 1.8], "RPBE": [1.45, 1.45, 0.9, 3.5, 5.3], "log10_prefactor": 16.2}]}, "the_precursor_alone": {"about": "One dose and purge of the precursor on the clean face at 400 °C, in rev-vdW-DF2's simulation.", "gases_given_off_less_taken_up_per_nm2": {"H2(g)": 4.1, "Mo(CH2CHCH2)Cp(CO)2(g)": -1.6}, "left_on_each_nm2": {"C2*": 2.4, "MoCp(CO)2*": 1.5, "C*": 0.51, "O*": 0.16}, "one_of_its_routes": "Mo(CH2CHCH2)Cp(CO)2(g) → MoCp(CO)2* + 5/2 H2(g) + 3/2 C2*", "steps": [{"step": "Mo(CH2CHCH2)Cp(CO)2(g) → Mo(CH2CHCH2)Cp(CO)2*", "values": "as above"}, {"step": "Mo(CH2CHCH2)Cp(CO)2* → MoCp(CO)2* + CH2CHCH2*", "values": "as above"}, {"step": "CH2CHCH2* → CH2CHCH* + H*", "values": "as above"}, {"step": "CH2CHCH* → CHCHCH* + H*", "values": "as above"}, {"step": "CHCHCH* → C2H2* + CH*", "values": "as above"}, {"step": "C2H2* → CHC* + H*", "values": "as above"}, {"step": "CHC* → C2* + H*", "values": "as above"}, {"step": "CH* → C* + H*", "values": "as above"}, {"step": "2 C* → C2*", "times": "1/2", "rev-vdW-DF2": [-0.13, 1.65, -4.3, -1.3, 0.9], "r²SCAN+rVV10": [-0.1, 1.72, -5.0, -1.9, 0.4], "optB88-vdW": [-0.21, 1.57, -3.5, -0.6, 1.4], "RPBE": [-0.35, 1.39, -1.5, 1.1, 2.8], "bonds_at_the_saddle": "C–C 2.06 Å", "log10_prefactor": 13.2}, {"step": "2 H* → H2*, with no saddle by assumption", "times": "5/2", "values": "as above"}, {"step": "H2* → H2(g)", "times": "5/2", "values": "as above"}]}, "by_thermodynamics": {"about": "Each reactant's most favourable overall reaction by itself or with the film, whatever its rate, among the calculated solids and this network's gases, by rev-vdW-DF2's free energy at 300 °C.", "Mo(CH2CHCH2)Cp(CO)2": {"reaction": "20 Mo(s) + Mo(CH2CHCH2)Cp(CO)2(g) → 10 Mo2C(s) + MoO2(s) + 5 H2(g)", "electronic energy, and free energy at 200, 300 and 400 °C with each gas at 1 bar, in eV": {"rev-vdW-DF2": [-9.21, -12.23, -12.58, -12.96], "r²SCAN+rVV10": [-8.45, -11.48, -11.83, -12.21], "optB88-vdW": [-8.87, -11.89, -12.24, -12.62], "RPBE": [-5.31, -8.34, -8.69, -9.06]}, "agreement": "The functionals agree on the sign at 300 °C, where they differ by up to 3.89 eV, or 34% of its mean size."}, "O2": {"reaction": "Mo(s) + O2(g) → MoO2(s)", "electronic energy, and free energy at 200, 300 and 400 °C with each gas at 1 bar, in eV": {"rev-vdW-DF2": [-6.27, -5.32, -5.13, -4.94], "r²SCAN+rVV10": [-6.48, -5.53, -5.34, -5.15], "optB88-vdW": [-6.56, -5.61, -5.42, -5.23], "RPBE": [-5.19, -4.23, -4.04, -3.86]}, "agreement": "The functionals agree on the sign at 300 °C, where they differ by up to 1.38 eV, or 28% of its mean size."}, "CH3OH": {"reaction": "5/2 Mo(s) + CH3OH(g) → Mo2C(s) + 1/2 MoO2(s) + 2 H2(g)", "electronic energy, and free energy at 200, 300 and 400 °C with each gas at 1 bar, in eV": {"rev-vdW-DF2": [-1.41, -2.13, -2.19, -2.26], "r²SCAN+rVV10": [-1.32, -2.03, -2.09, -2.16], "optB88-vdW": [-1.53, -2.25, -2.31, -2.38], "RPBE": [-0.63, -1.35, -1.41, -1.48]}, "agreement": "The functionals agree on the sign at 300 °C, where they differ by up to 0.90 eV, or 45% of its mean size."}}, "decomposition_in_the_gas": {"method": "Single points in Gaussian bases in our DFT code, on PBE0-D3(BJ) structures, for the single steps that a search with the learned potential OrbMol-v2 found likeliest. Saddles have transition-state theory's rates, and bonds that break without one a ceiling, from rejoining at every collision. The rates are for 10 Pa of the vapour in 100 Pa of N2, and are forward ones alone, so less is lost where the products rejoin. Surfaces, chains and routes of several steps aren't counted, and can be far faster. Against 5 measured rates of silanes' and aluminium alkyls' eliminations at high pressure, the rates were off by a mean factor of 18.1 in ωB97M-V, 19.8 in PBE0-D3(BJ) and 86.0 in r²SCAN-D4. As free-energy barriers, in ωB97M-V, 8 differences between them of over 0.2 eV (0.68 on average) were 29% off, and 100% had the right sign. So ωB97M-V missed our pass mark (tenfold, with differences under 50% off and 85% right in sign). No transition metal's rate was checked, nor the slowing at low pressure. These rates aren't in the simulation.", "Mo(CH2CHCH2)Cp(CO)2": {"fastest_at_400_°C": "Mo(CH2CHCH2)Cp(CO)2 → Mo(CH2CHCH2)Cp(CO) + CO", "log10 of a ceiling on the calculated channels' forward rate per second at 200, 300 and 400 °C": {"ωB97M-V": [-2.1, 1.5, 4.0], "PBE0-D3(BJ)": [-6.0, -1.7, 1.3], "r²SCAN-D4": [-6.8, -2.4, 0.7], "ωB97M(2)": [-4.1, -0.2, 2.6], "CCSD(T)": [-3.4, 0.4, 3.1]}}, "O2": {"fastest_at_400_°C": "O2 → 2 O", "log10 of a ceiling on the calculated channels' forward rate per second at 200, 300 and 400 °C": {"ωB97M-V": [-48.3, -38.7, -32.0], "PBE0-D3(BJ)": [-49.1, -39.4, -32.5], "r²SCAN-D4": [-51.4, -41.2, -34.1], "ωB97M(2)": [-47.9, -38.4, -31.7], "CCSD(T)": [-45.8, -36.6, -30.2]}}, "CH3OH": {"fastest_at_400_°C": "CH3OH → CH3 + OH", "log10 of a ceiling on the calculated channels' forward rate per second at 200, 300 and 400 °C": {"ωB97M-V": [-27.2, -20.1, -15.0], "PBE0-D3(BJ)": [-26.3, -19.3, -14.4], "r²SCAN-D4": [-24.5, -17.9, -13.2], "ωB97M(2)": [-27.5, -20.3, -15.2], "CCSD(T)": [-26.8, -19.7, -14.8]}}}}, "simulated_growth": {"about": "Simulated every 25 °C. Growth is the metal's atoms a nm² in the last cycle, and counts from 0.15. It's unlimited, as in chemical vapour deposition, if it's over 30 or if a dose of the precursor by itself still deposits over a quarter as much after 200 to 1,900 s of it, on the shared steps, which lack any traps or routes that this cycle's add. That deposit may then still be changing, by tenfold or more. What one reactant deposits otherwise is named at about that share, and etching is a net loss of the metal. Such rates assume an endless supply of gas. Self-limited growth needn't be saturated, since the cycle may clear the residues that stop a reactant by itself. A window is where growth is self-limited, the metal's share of the deposit is within 9 at.% of the film's, the precursor doesn't go on depositing with its residues, and no foreign solid is named. One is named only if it's favoured at the end of every dose (in unlimited growth, of the precursor's), among the elements and the incomplete set of compounds, nearly all binary, that were calculated. The face also has to hold over one atom a nm² of each of its foreign elements, even if only in whole ligands, so a solid may be favoured within a window too. Of several, the one that gains most for each of its atoms is named, though another may be more stable. All four functionals put every checked deposition from a halide, a carbonyl or RuO4 too far uphill, by about half of its enthalpy's mean size, so a lack of growth, or etching, may be false even where they agree.", "doubt": "As the precursor lands, a ligand already lets go of much of its hold on the metal, so its binding includes that, and its first barriers aren't those of the whole molecule. Whether a search finds such a form is partly chance, and can make similar precursors' binding differ by over 2 eV. The precursor's carbon has no sink in the model's main runs, so any that stays shuts the face, and limits the growth by assumption. A lack of deposition by the precursor alone, or a window's upper end, is therefore no sign that it's stable. In the other limit, if its carbon can also become graphite with no barrier, which may be too easy, the precursor alone first goes on depositing at 525 °C in rev-vdW-DF2. Only bare C atoms and chains become graphite, so any other fragments can jam the face, and delay that by over 100 K. Near or below the simulated amounts of O*, DFT's layers rebuild the face or react, so their saturation is unsure, and a real face may go on reacting. Whether rev-vdW-DF2 has a window rests on which adsorbates are assumed to crowd each other.", "rev-vdW-DF2": {"outcomes": {"50 to 100 °C": "no growth of Mo, with solid MoO2 favoured", "125 to 650 °C": "self-limited growth"}, "°C": [100, 150, 200, 250, 300, 350, 400], "Mo in a cycle": [0, 1.4, 0.78, 0.2, 0.18, 0.18, 0.18], "Mo from the precursor alone, with no sink for its carbon": [0, 0, 0, 0, 0, 0, 0], "Mo from the precursor alone, if its residues can form solids, and its carbon graphite, with no barrier": [0, 0, 0, 0, 0, 0, 0], "C left in broken ligands by its first dose": [4.9, 4.8, 4.7, 4.7, 4.8, 4.8, 5.2], "at_100_°C_where_the_cycles_give_no_growth": {"left_on_each_nm2": {"O*": 16, "H*": 7.3, "MoCp(CO)2*": 2.3}}}, "r²SCAN+rVV10": {"outcomes": {"50 to 125 °C": "no growth of Mo, with solid MoO2 favoured", "150 °C": "self-limited growth, with solid Mo2C favoured", "175 to 250 °C": "self-limited growth, with solid MoO2 favoured", "275 to 300 °C": "no growth of Mo, with solid MoO2 favoured", "325 to 500 °C": "no growth of Mo", "525 to 650 °C": "self-limited growth"}, "°C": [100, 150, 200, 250, 300, 350, 400], "Mo in a cycle": [0, 0.55, 0.94, 0.2, 0.12, 0.1, 0.1], "Mo from the precursor alone, with no sink for its carbon": [0, 0, 0, 0, 0, 0, 0], "Mo from the precursor alone, if its residues can form solids, and its carbon graphite, with no barrier": [0, 0, 0, 0, 0, 0, 0], "C left in broken ligands by its first dose": [4.9, 4.8, 4.7, 4.7, 4.7, 4.8, 4.9], "at_125_°C_where_the_cycles_give_no_growth": {"left_on_each_nm2": {"O*": 16, "H*": 14, "MoCp(CO)2*": 2.4}}}, "optB88-vdW": {"outcomes": {"50 to 75 °C": "no growth of Mo, with solid MoO2 favoured", "100 to 200 °C": "self-limited growth, with solid MoO2 favoured", "225 °C": "self-limited growth", "250 to 300 °C": "self-limited growth, with solid MoO2 favoured", "325 to 650 °C": "self-limited growth"}, "°C": [100, 150, 200, 250, 300, 350, 400], "Mo in a cycle": [0.23, 1.1, 0.92, 0.29, 0.23, 0.22, 0.22], "Mo from the precursor alone, with no sink for its carbon": [0, 0, 0, 0, 0, 0, 0], "Mo from the precursor alone, if its residues can form solids, and its carbon graphite, with no barrier": [0, 0, 0, 0, 0, 0, 0], "C left in broken ligands by its first dose": [4.9, 4.7, 4.7, 4.7, 4.8, 4.9, 5.4], "at_75_°C_where_the_cycles_give_no_growth": {"left_on_each_nm2": {"O*": 17, "H*": 8.2, "MoCp(CO)2*": 2.0, "CHCHO*": 0.78}}}, "RPBE": {"outcomes": {"50 to 100 °C": "no growth of Mo, with solid Mo4O11 favoured", "125 to 150 °C": "no growth of Mo, with solid MoO2 favoured", "175 to 650 °C": "self-limited growth"}, "°C": [100, 150, 200, 250, 300, 350, 400], "Mo in a cycle": [0, 0.12, 0.97, 0.78, 0.83, 0.84, 0.91], "Mo from the precursor alone, with no sink for its carbon": [0, 0, 0, 0, 0, 0, 0], "Mo from the precursor alone, if its residues can form solids, and its carbon graphite, with no barrier": [0, 0, 0, 0, 0, 2.4, 21], "C left in broken ligands by its first dose": [4.5, 4.5, 4.5, 4.5, 4.6, 5.3, 8.5], "at_150_°C_where_the_cycles_give_no_growth": {"left_on_each_nm2": {"O*": 14, "MoO(Cp)*": 2.1, "C2*": 0.14, "H*": 0.087}, "most_limiting_step": "Mo(Cp)* → Mo* + (Cp)*, in the dose and purge of CH3OH. Its barrier on the bare face is 0.11 eV. Made ten times faster both ways, it raises the growth a few cycles later from 0.12 to 1, the most of 45 tried that pile up no residue. Over the last 20 of 200 more cycles the mean growth is 1.3 with that haste, and 0.12 without. It makes a bare adatom, which real growth may not need."}}, "rev-vdW-DF2, if every adsorbate crowds every other": {"50 °C": "no growth of Mo, with solid MoO2 favoured", "75 to 300 °C": "no growth of Mo, with solid C favoured", "325 to 650 °C": "no growth of Mo, with solid MoO2 favoured"}}, "one_simulated_cycle": {"about": "Cycle 4 of rev-vdW-DF2's simulation at 275 °C, on each nm². Only the largest amounts are given.", "doses": [{"dose": "Mo(CH2CHCH2)Cp(CO)2", "gases_given_off_less_taken_up": {"H2(g)": 0.47, "Mo(CH2CHCH2)Cp(CO)2(g)": -0.19}, "left_after_its_purge": {"O*": 14, "C2*": 6.0, "C*": 1.1, "MoCp(CO)2*": 0.19}}, {"dose": "O2", "gases_given_off_less_taken_up": {"O2(g)": -15, "CO2(g)": 14, "H2(g)": 0.27, "CO(g)": 0.0073}, "left_after_its_purge": {"O*": 16, "MoO(Cp)*": 0.077}}, {"dose": "CH3OH", "gases_given_off_less_taken_up": {"H2(g)": 3100, "CH3OH(g)": -1500, "CO(g)": 1500, "CO2(g)": 14}, "left_after_its_purge": {"O*": 14, "C2*": 5.8, "C*": 1.1}}]}, "simulated_window_up_to_400_°C": {"rev-vdW-DF2": "125 to 400 °C", "r²SCAN+rVV10": "none", "optB88-vdW": "225 and 325 to 400 °C", "RPBE": "175 to 400 °C", "agreement": "The functionals disagree on whether there is one.", "rev-vdW-DF2, if every adsorbate crowds every other": "none", "what the precursor's own deposition leaves of each window if its carbon can also become graphite with no barrier": {"rev-vdW-DF2": "125 to 400 °C", "optB88-vdW": "225 and 325 to 400 °C", "RPBE": "175 to 300 °C"}, "caveat": "Within rev-vdW-DF2's window, a long dose of the precursor by itself favours solid C. It might go on decomposing on that solid, which the model can't show, so a real window may end far lower.", "solids_within_a_cycle": "At 275 °C rev-vdW-DF2 favours solid C after Mo(CH2CHCH2)Cp(CO)2, by 0.74 eV an atom; and MoO2 after O2, by 1.62 eV an atom; and MoC after CH3OH, by 0.34 eV an atom. The model keeps such atoms on top, for another dose to remove, so a real film may be less pure, or that solid.", "self-limited growth, without the window's other conditions": {"rev-vdW-DF2": "125 to 400 °C", "r²SCAN+rVV10": "150 to 250 °C", "optB88-vdW": "100 to 400 °C", "RPBE": "175 to 400 °C"}}}